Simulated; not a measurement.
{"material": "amorphous Si₆₇P₂₃Al₁₀ oxide", "nominal_atomic_percent": {"Al": 3.26, "O": 67.37, "P": 7.5, "Si": 21.86}, "how_its_cells_were_made": "The learned potential PET-MAD-S 1.6 cooled 6 melts of about 100 atoms (starting temperature 4200 to 4400 K) at 92 to 97 K/ps, with its pressure corrected to DFT's, to 45% of their starting temperature, and then to 300 K in a few ps. VASP, in r²SCAN+rVV10 without spin, then relaxed each glass's atoms and volume at 0 K. Springs kept the hot anions from pairing. So fast a quench leaves more disorder than a real glass has, and the composition may really crystallise or unmix.", "cell": "Number 6 of 6. One cell's values scatter about the glass's.", "atoms_in_the_cell": {"Al": 3, "O": 66, "P": 7, "Si": 22}, "structure": {"method": "A learned potential's quench, last relaxed in r²SCAN+rVV10 by our DFT code.", "cubic_cell_side_angstrom": 11.236, "positions_angstrom": {"Al": [[7.1, 10.15, 9.38], [6.74, 3.04, 7.51], [7.97, 10.63, 4.14]], "O": [[2.09, 9.63, 9.57], [3.08, 7.86, 7.06], [3.43, 10.49, 2.89], [6.98, 9.49, 0.16], [5.12, 2.29, 10.76], [6.64, 3.3, 1.55], [10.27, 1.8, 7.92], [8.79, 10.45, 9.57], [0.29, 8.06, 10.89], [5.14, 3.56, 8.2], [7.08, 7.22, 6.24], [4.5, 5.12, 3.28], [1.02, 4.91, 5.76], [3.33, 0.82, 9.44], [0.18, 4.08, 2.85], [7.41, 9.99, 2.57], [4.1, 0.02, 0.49], [10.95, 8.4, 4.84], [7.07, 3.59, 4.12], [2.84, 9.68, 5.31], [0.95, 10.64, 3.81], [1.28, 2.54, 6.78], [9.2, 7.6, 3.16], [5.04, 1.97, 3.92], [6.27, 2.06, 6.2], [5.79, 11.2, 9.62], [6.88, 0.68, 0.92], [9.73, 10.76, 3.94], [6.26, 4.75, 10.74], [8.24, 5.29, 2.36], [1.22, 0.22, 7.97], [0.29, 6.72, 3.02], [2.9, 4.59, 7.59], [5.64, 7.37, 10.74], [0.74, 4.42, 8.94], [2.7, 1.07, 4.62], [4.16, 4.19, 0.94], [4.64, 8.83, 1.37], [0.09, 5.61, 0.66], [9.66, 1.5, 10.46], [9.1, 10.68, 0.91], [5.07, 5.67, 6.86], [2.08, 9.53, 0.9], [10.24, 6.22, 9.55], [11.08, 0.51, 5.81], [3.61, 10.32, 7.53], [11.12, 1.59, 3.56], [10.13, 5.1, 7.33], [10.13, 3.5, 5.08], [9.18, 7.09, 0.58], [7.48, 1.01, 4.13], [2.31, 5.36, 2.0], [6.83, 9.15, 8.03], [2.96, 3.1, 2.83], [7.74, 2.2, 8.65], [9.54, 3.89, 9.41], [6.88, 7.42, 1.82], [7.44, 4.53, 6.88], [5.11, 9.04, 6.03], [9.08, 2.91, 2.6], [7.57, 9.66, 5.48], [3.27, 3.46, 5.38], [10.0, 6.04, 4.88], [4.32, 5.68, 9.25], [6.83, 6.29, 8.69], [0.02, 10.66, 10.78]], "P": [[4.36, 4.83, 7.94], [3.57, 4.49, 2.35], [10.98, 0.23, 4.3], [3.64, 9.09, 6.54], [10.46, 7.29, 4.05], [10.59, 4.86, 8.82], [7.56, 10.67, 1.22]], "Si": [[10.58, 6.78, 11.05], [8.37, 6.83, 1.97], [10.37, 3.05, 3.52], [5.58, 3.56, 0.38], [9.26, 2.29, 9.1], [0.7, 5.41, 2.13], [4.67, 0.78, 10.4], [2.56, 10.88, 8.65], [2.09, 3.87, 6.38], [2.55, 10.77, 4.17], [3.56, 10.04, 1.36], [6.73, 5.92, 7.09], [3.54, 2.39, 4.2], [7.7, 3.79, 2.65], [0.36, 1.3, 7.17], [6.7, 8.81, 6.48], [9.72, 11.13, 10.67], [6.01, 8.26, 0.78], [10.64, 4.87, 5.8], [6.5, 2.14, 4.64], [5.81, 6.03, 9.89], [1.11, 9.46, 10.84]]}}, "density": {"method": "The volume that VASP's r²SCAN+rVV10 gave after the learned potential's quench.", "known_error": "It was 4% from the measured density (root mean square) in 45 oxide glasses and dense films.", "g_per_cm3": 2.31}, "thermal_conductivity": {"method": "Calculated by the harmonic theory of Allen and Feldman, in r²SCAN+rVV10 without spin, by our plane-wave PAW DFT code. That relaxed the cell's atoms again at its volume, to 0.003 eV/Å, and found its force constants by perturbation theory, at 500 eV and Γ. They were interpolated to 4×4×4 wavevectors, with the long-ranged forces of the Born charges. A mode's diffusivity sums its couplings to the others by the heat flux, and we gave that sum's delta function a Gaussian's standard deviation of 1.5 meV, which is four spacings of the lower half of the modes. The modes have Bose–Einstein statistics, and the structure is frozen at every temperature. Anharmonicity, the long free paths of sound waves, any electrons' heat and a film's interfaces are left out.", "known_error": "It usually reads low, and it failed its check on films. For about 55 bulk oxide glasses at room temperature, it gave a median 0.8 of the measured value, and 0.65 to 1.1 for eight in ten. About a quarter of those were measured as diffusivities, which we multiplied by our own heat capacities. For 19 oxide and nitride films the median was 0.8 too, but that range was 0.5 to 1.6, and it predicted the changes between one laboratory's films no better than assuming none. In–Zn and In–Ga–Zn oxides read 0.45 to 0.75, and no oxide of Hf or Zr could be checked. Other temperatures are nearly unchecked, and the cold values can be much lower still, as Si₃N₄'s was at 100 K.", "at_300_k_w_per_m_k": 0.874, "along_x_y_and_z_at_300_k_w_per_m_k": [0.968, 0.787, 0.869], "by_temperature_w_per_m_k": {"100 K": 0.443, "150 K": 0.61, "200 K": 0.726, "250 K": 0.81, "300 K": 0.874, "400 K": 0.964, "500 K": 1.02, "600 K": 1.06}}, "dielectric_response": {"method": "Perturbation theory in r²SCAN+rVV10 by our DFT code, on a shifted 2×2×2 mesh, with the ions' part from the harmonic modes at Γ. One soft mode can dominate that part in a cell.", "known_error": "These weren't themselves checked against measurements. In 356 oxide cells both constants were a median 2% above those of a method in VASP, whose static constant erred by about 25% against measured oxides. That one was 1.6 to 1.8 times too high for five of nine films with much La or Zr, and only 0.4 to 0.6 of the four highest measured constants, those of Nb₂O₅, SrTa₂O₆, LaLuO₃ and a bismuth borate.", "electronic_dielectric_constant": 2.19, "static_dielectric_constant": 4.12, "mean_born_charges_e": {"Al": 2.72, "O": -1.58, "P": 3.4, "Si": 3.29}}, "run_times": ["r²SCAN+rVV10 relaxation, perturbation theory with a field and Allen–Feldman sums in our DFT code (98 atoms): 383 s on 16 vCPUs (AMD EPYC)."]}